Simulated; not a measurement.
{"material": "Hf0.5Zr0.5O2 with V on 12.5% of the cation sites and N on 6.25% of the anion sites, stress-free", "series": ["Hf0.5Zr0.5O2 with 4 X on cation sites and 4 N on anion sites, in a cell of 32 formula units, stress-free: the element X changes", "Hf0.5Zr0.5O2 with n V on cation sites and n N on anion sites, in a cell of 32 formula units, stress-free: the number n changes", "Fluorite oxides with 4 V on cation sites and 4 N on anion sites, in a cell of 32 formula units, stress-free: the host changes"], "method": "Plane-wave PAW DFT in our DFT code, with static nuclei, in a neutral periodic cell of 32 formula units, Hf14Zr14V4O60N4. Structures were searched with the learned potential PET-MAD, which also proposed the steps, and relaxed on r²SCAN+rVV10's forces at the k-point (¼, ¼, ¼). Values in r²SCAN, PBEsol and LDA are each relaxed again in that functional, on its own lattice, and HSE06's are single points on the r²SCAN+rVV10 structures. Energies, gaps and charges are taken on four k-points that include Γ, after a search for lower electronic states, which also tries spin in the main method, and in the others if the gap is narrow. A gap is between the last filled and the first empty level there, a defect's included. The smooth cutoff is centred at 570 eV, or 510 eV in HSE06. The cell's edges are free and its angles held, but for the monoclinic phase's own. The polar phase's long axis is a, its polar and spacer layers alternate along b, and its polar axis is c. Space groups are those of the pure oxides. Each phase was tested for a plateau by relaxing its atoms further, towards 0.001 eV/Å, and then its cell if they moved, and any fall of over 0.5 meV per formula unit was kept. The cations are in one fixed quasi-random arrangement. Coordinations are Hoppe's effective ones, with their weighted bond lengths. PET-MAD tried each compensating vacancy or guest anion on each site in turn, separately in each stress-free phase. The search for the tetragonal phase leans against forms in which Hf and Zr lose their eighth bond, and of two searches for a sevenfold phase, one that keeps it whole is preferred to one that half collapses. Two cells' levels are lined up by the mean electrostatic potential at their O atoms. There is no vibrational, surface or interface energy.", "known_errors": ["The checks against measurements give mean differences, for r²SCAN+rVV10 unless another method is named. Our marks were set beforehand. A value's is in brackets, and changes between compositions or stresses have to be within 50% of their size, with 80% going the right way.", "The polar phase's lattice constants, against measured ones of HfO2 with Ce, Y or Zr and of ZrO2: 0.6% off on 16 values (mark 1%). This met our marks.", "The HSE06 gap, against a film of Hf0.5Zr0.5O2: 6% too high on 1 value (mark 10%). This met our marks.", "The tetragonal phase's energy over the monoclinic's at 0 K, against the heats of that change in hot HfO2 and ZrO2: 28% too high on 2 values (mark 30%); the change is 98% off. This missed our marks.", "Whether the dopants with which one lab found a high remanent polarisation (Y, La, Sr, Ba, Nd, Sm and Er) favour polar over monoclinic HfO2, at 6.25%, more than those with a low one (Al, Ga, In, Mg, Co and Ni): 42 of 42 pairs go the right way. This met our marks. The order within either group wasn't tested.", "Which way HfO2's phases move with more Y, Sr, Ba, Mg or Ce, against experiment: 5 of 6 go the right way. This met our marks. The wrong one is Mg's.", "Other dopants weren't checked, nor the effects of vacancies or strain.", "VASP's r²SCAN+rVV10 differs by 6% on 23 energies (of 36 meV per formula unit on average).", "In undoped crystals, on 33 energies (of 47 meV per formula unit on average), the differences from the RPA are 6% for r²SCAN+rVV10, 33% for r²SCAN, 13% for PBEsol, 35% for LDA and 50% for HSE06.", "A doped cell's stress-free phases are searched twice, the second time harder. So a lower form may remain.", "Another quasi-random arrangement of the dopants changed 84 energies between phases by 24% on average, and 28 meV per formula unit at most."], "doubts": ["Some of these results are doubtful; see the notes after them."], "energy_over_the_polar_phase_meV_per_formula_unit": {"monoclinic (P2₁/c)": {"r²SCAN+rVV10": -24.7, "r²SCAN": -37.7, "PBEsol": -43.2, "LDA": -35.4, "HSE06": -47.4, "methods_agree_on_the_sign": "yes"}, "antipolar orthorhombic (Pbca)": {"r²SCAN+rVV10": 18.0, "r²SCAN": 32.3, "PBEsol": 17.2, "LDA": 4.1, "HSE06": 44.4, "methods_agree_on_the_sign": "yes"}, "tetragonal (P4₂/nmc)": {"r²SCAN+rVV10": 1.2, "r²SCAN": 4.8, "PBEsol": 1.7, "LDA": -5.5, "HSE06": 7.3, "methods_agree_on_the_sign": "no"}}, "lowest_of_these": {"r²SCAN+rVV10": "monoclinic", "r²SCAN": "monoclinic", "PBEsol": "monoclinic", "LDA": "monoclinic", "HSE06": "monoclinic"}, "r²SCAN+rVV10_over_the_polar_phase_in_two_other_quasi_random_arrangements_searched_once_meV_per_formula_unit": [{"monoclinic": -44.5, "antipolar": 13.9, "tetragonal": 9.4, "Pbcn": 34.5}, {"monoclinic": -33.1, "antipolar": 17.9, "tetragonal": 1.8}], "changes": {"from": "Hf0.5Zr0.5O2, stress-free", "the monoclinic (P2₁/c) phase's energy over the polar phase's, in meV per formula unit": {"r²SCAN+rVV10": 14.2, "r²SCAN": 18.0, "PBEsol": 13.2, "LDA": 8.8, "HSE06": 18.2, "methods_agree_on_the_sign": "yes"}, "the antipolar orthorhombic (Pbca) phase's energy over the polar phase's, in meV per formula unit": {"r²SCAN+rVV10": 34.8, "r²SCAN": 45.3, "PBEsol": 31.2, "LDA": 20.0, "HSE06": 54.9, "methods_agree_on_the_sign": "yes"}, "the tetragonal (P4₂/nmc) phase's energy over the polar phase's, in meV per formula unit": {"r²SCAN+rVV10": -52.7, "r²SCAN": -51.6, "PBEsol": -48.8, "LDA": -44.7, "HSE06": -46.9, "methods_agree_on_the_sign": "yes"}, "the polar phase's gap, in eV": {"r²SCAN+rVV10": -2.21, "r²SCAN": -2.17, "PBEsol": -1.96, "LDA": -2.08, "HSE06": -2.07, "methods_agree_on_the_sign": "yes"}, "the polar phase's last filled and first empty levels, in eV": {"HSE06": [0.43, -1.64]}}, "phases": {"polar orthorhombic (Pca2₁)": {"search": "PET-MAD relaxed 283 starts, of which 262 kept this phase, and r²SCAN+rVV10 refined 18.", "r²SCAN+rVV10": {"a_b_c_A": [5.298, 5.009, 5.056], "volume_per_cation_site_A3": 33.54, "by_element": {"V": {"coordination": 4.0, "bond_A": 1.812, "bader_charge_e": 2.19}, "Hf": {"coordination": 6.4, "bond_A": 2.12, "bader_charge_e": 2.73}, "Zr": {"coordination": 6.3, "bond_A": 2.128, "bader_charge_e": 2.68}, "O": {"coordination": 3.1, "bond_A": 2.099, "bader_charge_e": -1.33}, "N": {"coordination": 1.0, "bond_A": 1.642, "bader_charge_e": -1.2}}, "mean_anion_shifts_from_fluorite_A": {"tetragonal_along_a": 0.405, "polar_along_c": 0.186, "antipolar_along_c": 0.26}, "rms_shift_from_the_pure_phase_A": 0.24}, "r²SCAN": {"a_b_c_A": [5.328, 5.018, 5.072]}, "PBEsol": {"a_b_c_A": [5.287, 5.005, 5.047]}, "LDA": {"a_b_c_A": [5.223, 4.967, 5.005]}, "gap_eV": {"r²SCAN+rVV10": 2.37, "r²SCAN": 2.41, "PBEsol": 2.07, "LDA": 1.97, "HSE06": 3.65}, "lowest_sites_found": [{"what": "N", "bonded_sites": ["Hf", "V", "Zr"], "nearest_dopant_A": 2.0}, {"what": "N", "bonded_sites": ["Hf", "V", "V", "Zr"], "nearest_dopant_A": 2.1}, {"what": "N", "bonded_sites": ["V", "Zr", "Zr"], "nearest_dopant_A": 2.2}, {"what": "N", "bonded_sites": ["Hf", "V", "Zr"], "nearest_dopant_A": 2.0}]}, "monoclinic (P2₁/c)": {"search": "PET-MAD relaxed 251 starts, of which 251 kept this phase, and r²SCAN+rVV10 refined 18.", "r²SCAN+rVV10": {"a_b_c_A": [5.332, 5.096, 5.133], "angles_deg": [90.0, 90.0, 98.3], "volume_per_cation_site_A3": 34.5, "by_element": {"V": {"coordination": 4.0, "bond_A": 1.81, "bader_charge_e": 2.2}, "Hf": {"coordination": 6.6, "bond_A": 2.122, "bader_charge_e": 2.71}, "Zr": {"coordination": 6.4, "bond_A": 2.13, "bader_charge_e": 2.68}, "O": {"coordination": 3.2, "bond_A": 2.101, "bader_charge_e": -1.32}, "N": {"coordination": 1.0, "bond_A": 1.657, "bader_charge_e": -1.22}}}, "r²SCAN": {"a_b_c_A": [5.352, 5.112, 5.139], "angles_deg": [90.0, 90.0, 98.3]}, "PBEsol": {"a_b_c_A": [5.308, 5.086, 5.145], "angles_deg": [90.0, 90.0, 98.7]}, "LDA": {"a_b_c_A": [5.249, 5.039, 5.115], "angles_deg": [90.0, 90.0, 98.9]}, "gap_eV": {"r²SCAN+rVV10": 2.3, "r²SCAN": 2.32, "PBEsol": 1.99, "LDA": 2.09, "HSE06": 3.6}, "last_filled_and_first_empty_levels'_shifts_from_the_polar_phase_eV": {"HSE06": [0.0, -0.05]}, "lowest_sites_found": [{"what": "N", "bonded_sites": ["Hf", "V", "Zr"], "nearest_dopant_A": 2.0}, {"what": "N", "bonded_sites": ["Hf", "V", "Zr"], "nearest_dopant_A": 2.0}, {"what": "N", "bonded_sites": ["Hf", "V", "Zr"], "nearest_dopant_A": 2.0}, {"what": "N", "bonded_sites": ["Hf", "Hf", "V"], "nearest_dopant_A": 2.1}]}, "antipolar orthorhombic (Pbca)": {"search": "PET-MAD relaxed 251 starts, of which 251 kept this phase, and r²SCAN+rVV10 refined 18.", "r²SCAN+rVV10": {"a_b_c_A": [5.201, 4.969, 5.044], "volume_per_cation_site_A3": 32.59, "by_element": {"V": {"coordination": 3.6, "bond_A": 1.846, "bader_charge_e": 2.17}, "Hf": {"coordination": 6.8, "bond_A": 2.13, "bader_charge_e": 2.72}, "Zr": {"coordination": 6.8, "bond_A": 2.144, "bader_charge_e": 2.69}, "O": {"coordination": 3.4, "bond_A": 2.125, "bader_charge_e": -1.33}, "N": {"coordination": 1.0, "bond_A": 1.632, "bader_charge_e": -1.15}}}, "r²SCAN": {"a_b_c_A": [5.21, 4.985, 5.06]}, "PBEsol": {"a_b_c_A": [5.193, 4.965, 5.035]}, "LDA": {"a_b_c_A": [5.154, 4.923, 4.99]}, "gap_eV": {"r²SCAN+rVV10": 2.36, "r²SCAN": 2.35, "PBEsol": 2.07, "LDA": 2.1, "HSE06": 3.63}, "last_filled_and_first_empty_levels'_shifts_from_the_polar_phase_eV": {"HSE06": [-0.13, -0.15]}, "lowest_sites_found": [{"what": "N", "bonded_sites": ["Hf", "V", "Zr"], "nearest_dopant_A": 2.0}, {"what": "N", "bonded_sites": ["Hf", "Hf", "V"], "nearest_dopant_A": 2.0}, {"what": "N", "bonded_sites": ["Hf", "V", "Zr"], "nearest_dopant_A": 2.0}, {"what": "N", "bonded_sites": ["Hf", "Hf", "V"], "nearest_dopant_A": 2.0}]}, "tetragonal (P4₂/nmc)": {"search": "PET-MAD relaxed 259 starts, of which 259 kept this phase, and r²SCAN+rVV10 refined 18.", "r²SCAN+rVV10": {"a_b_c_A": [5.231, 5.046, 5.044], "volume_per_cation_site_A3": 33.29, "by_element": {"V": {"coordination": 4.0, "bond_A": 1.795, "bader_charge_e": 2.2}, "Hf": {"coordination": 6.2, "bond_A": 2.117, "bader_charge_e": 2.73}, "Zr": {"coordination": 6.4, "bond_A": 2.141, "bader_charge_e": 2.69}, "O": {"coordination": 3.1, "bond_A": 2.093, "bader_charge_e": -1.33}, "N": {"coordination": 1.0, "bond_A": 1.667, "bader_charge_e": -1.25}}, "rms_shift_from_the_pure_phase_A": 0.32, "share_of_Hf_and_Zr_with_eight_bonds_of_those_that_vacancies_allow": 0.54}, "r²SCAN": {"a_b_c_A": [5.266, 5.062, 5.051]}, "PBEsol": {"a_b_c_A": [5.219, 5.043, 5.037]}, "LDA": {"a_b_c_A": [5.149, 4.998, 5.007]}, "gap_eV": {"r²SCAN+rVV10": 2.33, "r²SCAN": 2.42, "PBEsol": 2.04, "LDA": 1.94, "HSE06": 3.6}, "last_filled_and_first_empty_levels'_shifts_from_the_polar_phase_eV": {"HSE06": [0.02, -0.03]}, "lowest_sites_found": [{"what": "N", "bonded_sites": ["Hf", "Hf", "V", "Zr"], "nearest_dopant_A": 2.1}, {"what": "N", "bonded_sites": ["Hf", "V", "V", "Zr"], "nearest_dopant_A": 2.1}, {"what": "N", "bonded_sites": ["V", "Zr", "Zr", "Zr"], "nearest_dopant_A": 2.1}, {"what": "N", "bonded_sites": ["Hf", "V", "Zr", "Zr"], "nearest_dopant_A": 2.1}]}, "non-polar orthorhombic (Pbcn)": {"search": "PET-MAD relaxed 395 starts, of which 237 kept this phase, and r²SCAN+rVV10 refined 18.", "not_found": "In r²SCAN+rVV10 it relaxed to a structure nearer to the polar phase. It ended 0.23 Å rms from the pure polar phase, with 0 atoms over 0.7 Å from its sites, and 30% of the way to the Pbcn phase. That end lies at +6.6 meV per formula unit from the polar phase."}}, "r²SCAN+rVV10_structure_of_the_polar_phase": {"cell_A": [[10.596, 0.0, 0.0], [0.0, 10.017, 0.0], [0.0, 0.0, 10.112]], "fractional_positions": {"V": "0.0277 0.9897 0.0046; 0.2191 0.4910 0.2596; 0.5170 0.5077 0.5191; 0.4639 0.7738 0.7704", "Hf": "0.0201 0.0081 0.4944; 0.9818 0.2339 0.7460; 0.0070 0.5003 0.4997; 0.9852 0.7406 0.2489; 0.2643 0.2435 0.5021; 0.2583 0.7326 0.4851; 0.5041 0.2683 0.2739; 0.4814 0.2417 0.7482; 0.5223 0.5193 0.9784; 0.4810 0.7355 0.2436; 0.7294 0.0060 0.7514; 0.7650 0.2464 0.9920; 0.7663 0.2330 0.4919; 0.7647 0.7489 0.9973", "Zr": "0.9874 0.2347 0.2373; 0.0133 0.5076 0.0005; 0.9923 0.7444 0.7472; 0.2451 0.0144 0.2501; 0.2343 0.0057 0.7555; 0.2719 0.2569 0.0100; 0.2344 0.5030 0.7441; 0.2625 0.7342 0.0013; 0.5141 0.0243 0.0141; 0.5093 0.9973 0.4989; 0.7344 0.0000 0.2465; 0.7315 0.5028 0.2422; 0.7421 0.5095 0.7415; 0.7687 0.7450 0.5041", "O": "0.1516 0.1489 0.1291; 0.1156 0.1464 0.3760; 0.1379 0.1422 0.6266; 0.0922 0.1211 0.8767; 0.0706 0.4086 0.1779; 0.1816 0.4111 0.4223; 0.0691 0.4014 0.6686; 0.1800 0.4076 0.9218; 0.1444 0.6353 0.1330; 0.0928 0.6426 0.3847; 0.1412 0.6411 0.6263; 0.1115 0.6440 0.8786; 0.0721 0.9075 0.1657; 0.1805 0.9049 0.4155; 0.0756 0.9047 0.6657; 0.1858 0.9063 0.9284; 0.4029 0.1386 0.1376; 0.3659 0.1165 0.3820; 0.3857 0.0985 0.6314; 0.3549 0.1182 0.8843; 0.4352 0.3562 0.4446; 0.3144 0.3338 0.6783; 0.4286 0.3574 0.9150; 0.4067 0.6305 0.0917; 0.3222 0.6236 0.3254; 0.3643 0.6210 0.8477; 0.3261 0.8597 0.1584; 0.4222 0.8394 0.4151; 0.3225 0.8318 0.6710; 0.6520 0.1430 0.1263; 0.6108 0.1264 0.3760; 0.6342 0.1351 0.6247; 0.6025 0.1486 0.8780; 0.5713 0.4061 0.1492; 0.6708 0.3692 0.3848; 0.5690 0.4036 0.6688; 0.6851 0.4139 0.9141; 0.6437 0.6456 0.1175; 0.5782 0.6074 0.3667; 0.6540 0.6133 0.5964; 0.6090 0.6589 0.8530; 0.5687 0.9049 0.1734; 0.6733 0.8942 0.4205; 0.5679 0.8839 0.6745; 0.6848 0.9176 0.9312; 0.9061 0.1024 0.0971; 0.8656 0.1049 0.3607; 0.8877 0.1019 0.6129; 0.8403 0.1316 0.8498; 0.8292 0.3450 0.1597; 0.9276 0.3403 0.4145; 0.8213 0.3465 0.6549; 0.9316 0.3502 0.9120; 0.8909 0.6104 0.1230; 0.8492 0.6068 0.3739; 0.8965 0.6116 0.6252; 0.8633 0.6210 0.8734; 0.8198 0.8383 0.1764; 0.9299 0.8475 0.4205; 0.8208 0.8430 0.6799", "N": "0.3177 0.3815 0.1941; 0.3938 0.5851 0.5805; 0.4341 0.8596 0.9029; 0.9408 0.8745 0.9327"}}, "notes_on_the_results": {"doubts": ["The cell that is listed as tetragonal is so only on average. It has distorted with the cell's own period, and only 54% of the Hf and Zr that could have eight bonds keep them. An undistorted tetragonal phase would lie higher."]}, "run_times": ["one phase's search with PET-MAD, and its r²SCAN+rVV10 relaxations in our DFT code, 20 runs (96 atoms): 864 to 8,244 s each on 8 vCPUs (AMD EPYC, AMD EPYC 9755, Intel Xeon).", "tighter r²SCAN+rVV10 relaxations of the phases in our DFT code, 13 runs (96 atoms): 60 to 300 s each on 8 vCPUs (AMD EPYC, Intel Xeon).", "r²SCAN+rVV10 single points in our DFT code, with a search for lower electronic states and Bader charges (96 atoms): 4,922 s on 8 vCPUs (Intel Xeon).", "the phases, bands and saddle relaxed again in r²SCAN, in our DFT code, with steps from PET-MAD (96 atoms): 1,395 s on 8 vCPUs (Intel Xeon).", "tighter r²SCAN relaxations of the phases in our DFT code (96 atoms): 265 s on 8 vCPUs (AMD EPYC).", "r²SCAN single points in our DFT code, with a search for lower electronic states (96 atoms): 1,096 s on 8 vCPUs (Intel Xeon).", "the phases, bands and saddle relaxed again in PBEsol, in our DFT code, with steps from PET-MAD (96 atoms): 2,318 s on 8 vCPUs (AMD EPYC).", "tighter PBEsol relaxations of the phases in our DFT code (96 atoms): 516 s on 8 vCPUs (Intel Xeon).", "PBEsol single points in our DFT code, with a search for lower electronic states (96 atoms): 302 s on 8 vCPUs (Intel Xeon).", "the phases, bands and saddle relaxed again in LDA, in our DFT code, with steps from PET-MAD (96 atoms): 2,789 s on 8 vCPUs (Intel Xeon).", "tighter LDA relaxations of the phases in our DFT code (96 atoms): 317 s on 8 vCPUs (Intel Xeon).", "LDA single points in our DFT code, with a search for lower electronic states (96 atoms): 239 s on 8 vCPUs (Intel Xeon).", "HSE06 single points in our DFT code, with a search for lower electronic states (96 atoms): 3,914 s on 16 vCPUs (Intel Xeon).", "r²SCAN+rVV10 single points in our DFT code, with a search for lower electronic states, 2 runs (96 atoms): 430 to 614 s each on 8 vCPUs (AMD EPYC 9755, Intel Xeon)."]}